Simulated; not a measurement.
{"formula": "SrPb(OH)2Br2", "space_group": "Cm", "property": "effective masses", "method": {"name": "r²SCAN without spin–orbit coupling or phonons, as the bare bands' conductivity masses, averaged over each edge's carriers at 300 K", "program": "The DFT code and BoltzTraP2 26.3.1", "known_error": "Without spin–orbit coupling, masses in compounds of Tl, Pb, Bi, Po or At can be far off, and in our tests on two lead chalcogenides were about four times the measured ones or more."}, "notes": ["A carrier's mass is the harmonic mean over directions.", "The distance to the next band is the least at one k-point, among the states within 0.1 eV of the edge.", "Spin–orbit coupling on its heavy atoms can change the masses markedly.", "Coordinates of k are in the reciprocal axes of the conventional cell.", "The remaining notes are on the crystal's structure and ground state.", "The gap in r²SCAN is typically 20 to 30% too narrow, by our tests.", "With spin–orbit coupling a gap in r²SCAN is usually too narrow, so it needn't be nearer the real one than the gap without."], "structure": {"cell": {"a": 11.566, "b": 4.08, "c": 7.511, "beta": 118.02}, "sites": [["Sr", "2a", 0, 0, 0], ["Pb", "2a", 0.3495, 0, 0.4991], ["O", "2a", 0.3748, 0, 0.8259], ["O", "2a", 0.968, 0, 0.6447], ["H", "2a", 0.0389, 0, 0.6109], ["H", "2a", 0.2933, 0, 0.8321], ["Br", "2a", 0.5858, 0, 0.3902], ["Br", "2a", 0.7287, 0, 0.0396]], "relaxed_in": "r²SCAN", "starting_structure": "a calculated one from the Open Quantum Materials Database"}, "values": {"electron_mass_mₑ": 0.64, "electron_masses_by_direction_mₑ": {"along a": 0.38, "along b": 0.51, "normal to the ab plane": 20}, "electron_density_of_states_mass_mₑ": 1.6, "effective_density_of_conduction_states_at_300_K_per_cm3": 4.9e+19, "conduction_bottom_at": "near k = (0.98, 0, −0.21)", "distance_to_the_next_conduction_band_eV": 1.14, "hole_mass_mₑ": 2.0, "hole_masses_by_direction_mₑ": {"at 7° from a": 1.0, "at 7° from the normal to the ab plane": 3.6, "along b": 5.1}, "hole_density_of_states_mass_mₑ": 3.0, "effective_density_of_valence_states_at_300_K_per_cm3": 1.3e+20, "valence_top_at": "zone-boundary point k = (1, 0, 0)", "distance_to_the_next_valence_band_eV": 0.28}, "ground_state": {"method": "r²SCAN", "program": "dft", "energy_above_hull_meV_per_atom": 0, "magnetic_order": "none"}, "run_times": {"this_property": ["r²SCAN single point with band energies, 2 runs (8 atoms, 60 k-points): 8 s (bands at 2 k-points) and 20 s (bands at 106 k-points) on 4 vCPUs (AMD EPYC).", "r²SCAN single point with band energies, 4 runs (8 atoms, 60 k-points): from 7 s (bands at 255 k-points) to 12 s (bands at 320 k-points) on 16 vCPUs (AMD EPYC), summing to 37 s.", "BoltzTraP2, band interpolation and Boltzmann transport (8 atoms, 3 bands, 624 irreducible k-points): 10 s on 4 vCPUs (AMD EPYC).", "Together these used 12 vCPU-minutes."]}}